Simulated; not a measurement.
{"formula": "K2CrO4", "space_group": "Pnma", "property": "the optical frequencies, with the atoms that move in each", "method": {"name": "lattice dynamics at Γ, starting from the crystal as relaxed in revPBE+D3", "program": "our DFT code", "run_in": "revPBE+D3", "as_run": ["Our DFT code calculated the vibrations at Γ by perturbation theory in revPBE+D3, for the relaxed crystal."], "in_general": "The harmonic frequencies at the zone centre of the primitive cell are calculated in the ground state's own method and magnetic order, for a metal or an insulator. They leave out the longitudinal shift, anharmonicity and the rest of the zone, so they can't show that a crystal is stable. Against 15 or more crystals' measurements, r²SCAN's and HSE06's highest frequency was typically 2 or 3% off, more if soft. Our DFT code gives the force constants, or VASP the forces on displaced atoms, from which our own scripts take them. The scripts impose the crystal's symmetry and the acoustic sum rule, and find the modes."}, "notes": ["Our DFT code calculated the vibrations at Γ by perturbation theory in revPBE+D3, for the relaxed crystal."], "values": {"lowest_optical_vibration_at_Γ_in_cm⁻¹": 24, "highest_vibration_at_Γ_without_the_longitudinal_shift_in_cm⁻¹": 938}, "structure": {"cell": {"a": 7.726, "b": 5.965, "c": 10.5}, "sites": [["K", "4c", 0.0111, 0.25, 0.198], ["K", "4c", 0.3346, 0.25, 0.9151], ["Cr", "4c", 0.2712, 0.25, 0.5789], ["O", "4c", 0.1978, 0.25, 0.43], ["O", "4c", 0.4849, 0.25, 0.5802], ["O", "8d", 0.1973, 0.0235, 0.6524]], "relaxed_in": "revPBE+D3", "starting_structure": "a measured one from the Crystallography Open Database"}, "notes_on_the_results": {"notes": ["Optical vibrations at Γ in cm⁻¹, each with the element that has the largest share of its kinetic energy: 24 (59% O), 29 (91% O), 31 (61% O), 46 (93% O), 50 (62% O), 53 (62% O), 56 (37% O), 61 (64% O), 72 (61% K), 72 (60% O), 84 (35% O), 84 (84% O), 85 (40% K), 85 (83% K), 88 (66% K), 89 (80% K), 92 (75% K), 93 (46% O), 101 (66% K), 101 (58% K), 102 (69% K), 102 (60% O), 105 (57% K), 105 (91% O), 108 (52% O), 110 (68% K), 113 (52% O), 115 (65% O), 117 (63% K), 119 (78% O), 122 (55% K), 127 (90% K), 129 (69% K), 130 (52% K), 134 (72% K), 135 (71% K), 139 (62% K), 139 (74% K), 143 (73% K), 151 (75% K), 154 (79% K), 155 (67% K), 157 (59% K), 167 (93% K), 168 (86% K), 338 (100% O), 341 (99% O), 344 (99% O), 345 (100% O), 345 (100% O), 349 (100% O), 350 (99% O), 356 (99% O), 382 (76% O), 384 (76% O), 386 (77% O), 387 (75% O), 388 (78% O), 388 (78% O), 388 (78% O), 394 (78% O), 399 (78% O), 399 (80% O), 401 (81% O), 403 (78% O), 871 (80% O), 873 (93% O), 874 (97% O), 875 (97% O), 882 (85% O), 887 (66% O), 887 (66% O), 888 (66% O), 890 (66% O), 890 (73% O), 894 (70% O), 900 (69% O), 914 (66% O), 917 (68% O), 928 (67% O), 938 (69% O). In a polar crystal these are the transverse frequencies.", "Each element's frequency in cm⁻¹, if one of its atoms moved in every primitive cell, all in step, with the other atoms held, as a root mean square over sites and directions: K 119, Cr 556 and O 502. The root mean square of all the frequencies at Γ, with the three acoustic ones as zero, is 438 cm⁻¹."]}, "run_times": {"this_calculation": ["Our DFT code, revPBE+D3 DFPT Γ-point phonons with their ground state (28 atoms, 36 k-points): 7.4 min on 16 vCPUs (AMD EPYC)."]}}